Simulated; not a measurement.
{"material": "amorphous B₆₂Si₂₆Zr₁₂ oxide", "family": "silicate glasses and oxynitrides", "design": {"base": "B", "second": "Zr", "second_percent": 12, "third": "Si", "third_percent": 26, "fourth": null, "fourth_percent": 0, "nitrogen": 0}, "nominal_atomic_percent": {"B": 23.05, "O": 62.83, "Si": 9.67, "Zr": 4.46}, "method": "One cell of this glass, which learned potentials quenched from the melt and DFT then relaxed. One cell's values scatter about the glass's. Springs kept the hot anions from pairing. So fast a quench leaves more disorder than a real glass has, and the composition may really crystallise or unmix. VASP then calculated the cells in r²SCAN+rVV10 at one k-point, without spin. A cell counts as relaxed if no force is over 0.15 eV/Å. A learned potential proposes how the ions follow a strain or a field, and directions in which it slides are pinned. That can leave one cell's modulus a fifth too high. The moduli are Voigt's averages, an upper bound. Neighbours are counted within 1.32 times the cation's usual distance to its three nearest anions, and their means are over the cations. The mean bond length averages each kind of bond's median. The formation energy is from the elements' crystals and molecules, whose runs had their own cutoff and k-meshes, with no correction. The electrons' responses are plain r²SCAN's. The spectrum is of independent electrons on a finer mesh, with the empty bands raised by HSE06's shift. Tauc's line is fitted where α is 30,000 to 200,000 per cm, and no gap is given where it ends well below the cells' lowest transitions. The index is at 633 nm, from ε∞ in a finite field, with that spectrum's dispersion.", "check_against_measurements": {"summary": "Against measurements on dense films and bulk glasses of oxides and oxynitrides, this method's mean error, and its root-mean-square error in a change, were: density 1% low and 5% (45 cases); Young's modulus 18% low and 21% (29 cases); index 1% high and 3% (34 cases); dielectric constant κ 3% low and 37% (76 cases); Tauc gap 13% low and 23% (31 cases, and 1 with no value). Over amorphous materials of all sorts, they were 1% high and 2% for 50 bond lengths, and 1% high and 13% for 53 coordination numbers. No formation energy or thermal conductivity was compared.", "properties": {"density": {"bar": "met", "least_change_taken_as_resolved": "12%"}, "Young's modulus": {"bar": "missed, with an error in a change of 21% (23% among films), against a bar of 11% and 64% for predicting no change", "least_change_taken_as_resolved": "26%"}, "refractive index": {"bar": "missed, with an error in a change of 4.1% among films, against a bar of 3.5% and 19% for predicting no change", "least_change_taken_as_resolved": "7%"}, "dielectric constant κ": {"bar": "missed, with an error in a change of 37% (45% among films), against a bar of 15% and 90% for predicting no change", "least_change_taken_as_resolved": "57%"}, "Tauc gap": {"bar": "missed, with an error in a change of 23%, against a bar of 9% and 39% for predicting no change", "least_change_taken_as_resolved": "26%"}, "mean bond length": {"bar": "missed, with an error in a change of 2.7% among films, against a bar of 2% and 22% for predicting no change", "least_change_taken_as_resolved": "4%"}, "mean coordination number": {"bar": "missed, with an error in a change of 13% (15% among films), against a bar of 10% and 69% for predicting no change", "least_change_taken_as_resolved": "17%"}}}, "atoms_in_the_cell": {"B": 24, "O": 64, "Si": 10, "Zr": 4}, "density_g_per_cm3": 2.354, "youngs_modulus_gpa": 41.442, "mean_coordination": 3.605, "mean_bond_length_angstrom": 1.58, "formation_energy_ev_per_atom": -2.757, "bulk_modulus_gpa": 24.178, "shear_modulus_gpa": 17.064, "failures": [], "structure_from_the_learned_potential": {"cubic_cell_side_angstrom": 11.077, "positions_angstrom": {"B": [[10.323, 10.13, 9.024], [8.33, 3.128, 7.961], [4.909, 10.374, 9.605], [8.447, 10.141, 10.634], [10.478, 1.063, 3.624], [5.141, 6.716, 10.581], [1.161, 10.832, 7.655], [5.501, 8.295, 5.536], [8.944, 6.414, 8.587], [2.518, 2.865, 9.443], [8.869, 4.164, 1.676], [3.323, 0.701, 3.033], [1.77, 5.434, 7.551], [2.297, 3.043, 0.806], [0.839, 4.964, 1.819], [8.134, 5.201, 10.573], [4.211, 2.923, 2.411], [7.922, 0.781, 3.373], [1.421, 8.491, 4.847], [10.836, 2.776, 1.749], [8.878, 8.99, 1.784], [1.977, 0.926, 10.726], [3.902, 9.611, 2.15], [4.335, 3.421, 7.98]], "O": [[8.564, 8.923, 4.826], [0.205, 0.293, 4.387], [9.502, 6.627, 4.149], [1.703, 5.788, 8.854], [9.577, 5.978, 7.45], [1.695, 10.686, 10.824], [9.155, 1.06, 3.889], [0.869, 3.59, 1.329], [3.219, 3.544, 1.759], [2.525, 3.676, 10.57], [4.299, 1.492, 2.406], [9.067, 10.431, 9.449], [7.242, 10.679, 10.884], [1.603, 0.488, 6.584], [2.163, 9.628, 4.935], [9.652, 3.131, 1.199], [2.033, 9.991, 8.311], [0.062, 8.594, 4.95], [6.213, 7.526, 10.867], [9.102, 5.701, 9.777], [5.19, 3.139, 8.997], [4.799, 3.763, 6.755], [4.597, 6.572, 9.352], [5.178, 3.573, 3.068], [2.995, 3.316, 8.238], [5.88, 8.613, 4.211], [3.9, 5.488, 4.336], [2.044, 1.582, 9.508], [9.081, 9.358, 0.512], [7.489, 1.196, 2.192], [5.204, 9.407, 8.872], [6.002, 6.143, 2.831], [6.199, 2.499, 0.174], [11.041, 9.123, 9.615], [8.771, 4.339, 3.026], [6.914, 4.803, 10.072], [9.669, 3.342, 7.778], [3.006, 10.557, 2.534], [7.108, 10.981, 4.098], [8.323, 5.069, 0.847], [2.136, 1.649, 0.784], [6.316, 8.629, 6.53], [8.168, 7.519, 8.597], [0.779, 4.686, 6.981], [2.334, 8.181, 10.357], [7.58, 8.905, 2.377], [4.595, 0.253, 10.368], [0.18, 5.088, 3.006], [3.681, 8.282, 2.222], [4.338, 7.652, 5.77], [2.802, 5.875, 6.77], [9.94, 8.711, 2.589], [10.907, 10.906, 8.036], [4.403, 6.278, 0.583], [9.974, 4.36, 5.329], [6.411, 4.769, 4.973], [1.411, 5.877, 1.065], [7.467, 3.522, 6.978], [0.016, 1.817, 2.64], [2.74, 1.079, 4.21], [5.182, 9.954, 1.733], [7.846, 2.592, 9.126], [1.958, 7.253, 4.717], [6.297, 5.877, 7.334]], "Si": [[1.552, 9.439, 9.784], [1.681, 0.111, 5.021], [10.261, 4.594, 6.916], [6.252, 4.495, 6.544], [3.247, 6.532, 5.374], [9.889, 5.097, 3.911], [9.83, 8.188, 4.146], [7.289, 9.399, 3.985], [5.363, 5.018, 3.779], [6.527, 3.221, 9.876]], "Zr": [[5.56, 7.726, 1.794], [6.223, 7.609, 8.273], [6.034, 0.669, 0.919], [2.589, 6.239, 10.532]]}}, "structure_relaxed_by_dft": {"cubic_cell_side_angstrom": 11.081, "positions_angstrom": {"B": [[10.357, 10.127, 9.011], [8.294, 3.12, 7.988], [4.899, 10.381, 9.598], [8.463, 10.139, 10.609], [10.496, 1.046, 3.648], [5.162, 6.709, 10.588], [1.219, 10.825, 7.666], [5.491, 8.278, 5.507], [8.947, 6.436, 8.631], [2.491, 2.887, 9.45], [8.858, 4.148, 1.712], [3.339, 0.701, 3.003], [1.773, 5.419, 7.555], [2.28, 3.069, 0.825], [0.825, 4.994, 1.858], [8.119, 5.229, 10.625], [4.249, 2.927, 2.373], [7.932, 0.791, 3.36], [1.431, 8.468, 4.799], [10.852, 2.782, 1.778], [8.88, 8.978, 1.757], [1.965, 0.935, 10.742], [3.901, 9.619, 2.11], [4.307, 3.461, 7.987]], "O": [[8.566, 8.962, 4.798], [0.237, 0.298, 4.414], [9.424, 6.628, 4.16], [1.746, 5.827, 8.851], [9.588, 5.97, 7.509], [1.69, 10.694, 10.838], [9.169, 0.993, 3.903], [0.889, 3.61, 1.388], [3.249, 3.557, 1.742], [2.486, 3.703, 10.577], [4.32, 1.495, 2.382], [9.095, 10.435, 9.428], [7.265, 10.7, 10.874], [1.681, 0.458, 6.588], [2.167, 9.61, 4.904], [9.678, 3.152, 1.215], [2.082, 9.987, 8.346], [0.068, 8.554, 4.907], [6.23, 7.533, 10.879], [9.089, 5.75, 9.841], [5.146, 3.227, 9.032], [4.784, 3.784, 6.761], [4.615, 6.566, 9.355], [5.243, 3.571, 3.005], [2.967, 3.343, 8.243], [5.878, 8.625, 4.187], [3.903, 5.429, 4.295], [2.045, 1.591, 9.52], [9.084, 9.339, 0.481], [7.524, 1.231, 2.173], [5.195, 9.397, 8.887], [6.025, 6.158, 2.84], [6.141, 2.528, 0.2], [11.067, 9.109, 9.609], [8.757, 4.302, 3.067], [6.901, 4.837, 10.104], [9.637, 3.333, 7.815], [3.007, 10.57, 2.484], [7.071, 11.003, 4.055], [8.298, 5.052, 0.89], [2.113, 1.667, 0.795], [6.285, 8.637, 6.517], [8.158, 7.539, 8.603], [0.765, 4.636, 7.065], [2.367, 8.182, 10.394], [7.577, 8.923, 2.355], [4.608, 0.267, 10.359], [0.134, 5.117, 3.028], [3.691, 8.284, 2.193], [4.354, 7.585, 5.717], [2.765, 5.839, 6.711], [9.932, 8.682, 2.568], [10.962, 10.904, 8.034], [4.42, 6.27, 0.589], [9.974, 4.39, 5.371], [6.409, 4.752, 4.967], [1.403, 5.901, 1.096], [7.445, 3.504, 6.986], [0.01, 1.819, 2.667], [2.78, 1.058, 4.199], [5.189, 9.967, 1.703], [7.787, 2.612, 9.161], [1.981, 7.235, 4.648], [6.319, 5.878, 7.327]], "Si": [[1.573, 9.433, 9.812], [1.719, 0.098, 5.021], [10.254, 4.582, 6.964], [6.25, 4.491, 6.541], [3.241, 6.483, 5.324], [9.853, 5.101, 3.945], [9.816, 8.178, 4.132], [7.281, 9.423, 3.963], [5.386, 5.002, 3.753], [6.481, 3.264, 9.91]], "Zr": [[5.581, 7.736, 1.794], [6.217, 7.611, 8.262], [6.054, 0.679, 0.918], [2.595, 6.23, 10.561]]}}, "run_times": ["melt and quench on the learned potential PET-MAD-S 1.6 (with VASP's single points, to correct its pressure), 6 runs (97 to 102 atoms): 2,777 to 9,282 s each on 4 vCPUs (AMD EPYC, Intel Xeon).", "r²SCAN+rVV10 relaxation in VASP, 6 runs (97 to 102 atoms): 296 to 2,071 s each on 16 vCPUs (AMD EPYC, Intel Xeon).", "r²SCAN response to a field in VASP, 4 runs (97 to 102 atoms): 662 to 1,539 s each on 16 vCPUs (AMD EPYC, Intel Xeon).", "r²SCAN response to a field in VASP (again, by damped steps, as the Born charges had missed their sum rule) (102 atoms): 2,541 s on 16 vCPUs (AMD EPYC).", "r²SCAN+rVV10 force constants in VASP, 4 runs (97 to 102 atoms): 598 to 855 s each on 16 vCPUs (AMD EPYC, Intel Xeon).", "r²SCAN+rVV10 elastic constants in VASP, 6 runs (97 to 102 atoms): 715 to 1,237 s each on 16 vCPUs (AMD EPYC).", "HSE06 levels in VASP, 4 runs (97 to 102 atoms): 107 to 193 s each on 16 vCPUs (AMD EPYC, Intel Xeon).", "r²SCAN optical spectrum in VASP, 4 runs (97 to 102 atoms): 414 to 1,011 s each on 16 vCPUs (AMD EPYC)."]}